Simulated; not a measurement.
{"formula": "Mg4PdSn2", "space_group": "Cmmm", "property": "Bader charges", "method": {"name": "r²SCAN, with Bader's analysis of the density", "program": "our DFT code", "known_error": "In our tests on over 100 crystals, our DFT code's and VASP's mean charges of an element differed by 0.01 e in the median, and by about 0.3 e at most, in perchlorates, where our DFT code's match a calculation with all the electrons."}, "notes": ["A Bader charge is not an oxidation state: in a salt it's usually smaller, and in an alloy it also counts how the atoms share the space.", "Our own script averages the atoms' charges, and gives any maximum of the density on a bond between two like atoms of a non-metal or metalloid to those atoms.", "Electrons between the atoms, as in an electride, count as an atom's unless the density has a maximum there.", "The values leave out spin–orbit coupling."], "values": {"mean_charges_e": {"Mg": 1.49, "Pd": -2.53, "Sn": -1.71}, "mean_basin_volumes_Å3": {"Mg": 7.4, "Pd": 38.4, "Sn": 41.9}}, "structure": {"cell": {"a": 8.134, "b": 8.368, "c": 4.455}, "sites": [["Mg", "4e", 0.25, 0.25, 0], ["Mg", "4j", 0, 0.2105, 0.5], ["Pd", "2a", 0, 0, 0], ["Sn", "4h", 0.2851, 0, 0.5]], "relaxed_in": "r²SCAN", "starting_structure": "a calculated one from the Alexandria database"}, "ground_state": {"method": "r²SCAN", "program": "our DFT code", "energy_above_hull_meV_per_atom": 138, "magnetic_order": "none"}, "run_times": {"this_property": ["Our DFT code, r²SCAN single point with Bader charges (7 atoms, 600 k-points): 31 s on 4 vCPUs (Intel Xeon)."]}}